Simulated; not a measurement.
{"formula": "TlY(BO3)2", "space_group": "R-3", "property": "refractive index and optical absorption", "method": {"name": "r²SCAN by independent particles, moved to HSE06's gap, without excitons, local fields, phonons or spin–orbit coupling", "program": "dft", "known_error": "In our tests on 54 crystals with direct gaps over 1.2 eV, it missed the refractive index measured below the gap by 3% on average, while Abbe numbers were about a quarter too high, and absorption near the edge was often only half the measured."}, "notes": ["Local fields, which are strong in a molecule or a molecular ion, would lower the index most along its bonds, and can halve the birefringence. If p, d or f levels of Tl form a band edge, spin–orbit coupling mixes them, which can shrink the spread between polarisations.", "The onsets share the error of HSE06's gap. In our tests on 150 semiconductors to which it gave 1 to 4 eV, HSE06 missed the measured gap by 0.3 eV on average, and was up to about 1 eV too narrow in ionic ones.", "The remaining notes are on the crystal's structure and ground state.", "The gap in r²SCAN is typically 20 to 30% too narrow, by our tests."], "structure": {"cell": {"a": 4.979, "c": 16.375}, "sites": [["Tl", "3a", 0, 0, 0], ["Y", "3b", 0, 0, 0.5], ["B", "6c", 0, 0, 0.253], ["O", "18f", 0.0037, 0.2784, 0.2512]], "relaxed_in": "r²SCAN", "starting_structure": "a calculated one, made by putting other elements into a structure from the Materials Project or the Crystallography Open Database and relaxing it with the learned potential PET-OMat"}, "values": {"refractive_index_at_long_wavelengths": 1.87, "electronic_permittivity": 3.51, "refractive_index_at_589_nm": 1.91, "refractive_index_at_589_nm_by_polarisation": {"across c": 1.95, "along c": 1.84}, "birefringence_at_long_wavelengths": 0.094, "birefringence_at_589_nm": 0.104, "abbe_number": 32, "onset_of_direct_absorption_at_1_per_μm_eV": 4.63, "onset_above_band_gap_eV": 0.69, "onset_of_direct_absorption_at_10_per_μm_eV": 4.91, "direct_absorption_at_589_nm_per_μm": 0, "efficiency_of_an_ideal_solar_cell_0.5_μm_thick_by_direct_absorption_percent": 0.0}, "ground_state": {"method": "r²SCAN", "program": "dft", "energy_above_hull_meV_per_atom": 13, "magnetic_order": "none"}, "notes_on_the_results": {"notes": ["Every transition is moved up by 1.12 eV, which makes the least direct gap 4.61 eV, as in HSE06. The band gap in HSE06 is 3.94 eV, and without phonons nothing is absorbed between the two.", "The transition across r²SCAN's least direct gap, at Γ, is allowed: its Kane energy 2|p|²/m is 1.27 eV, as a mean over polarisations (1.9 across c and 0.00 along c). That is summed over the 2 transitions within about 0.03 eV of the lowest.", "Some polarisation reaches 1 per μm at 4.62 eV, and at 4.88 eV all of them do, a spread of 0.26 eV. By axis, it is first reached at 4.62 eV across c and 4.88 eV along c.", "Up to 12 eV, the mean ε₂, smoothed by 0.1 eV, has peaks of 2.7 at 5.3 eV, 2.6 at 6.0 eV, 2.5 at 6.9 eV and 4.0 at 10.4 eV."]}, "run_times": {"this_property": ["HSE06 single point with band energies (10 atoms, 81 k-points, bands at 4 k-points): 16 s on 16 vCPUs (Intel Xeon).", "r²SCAN single point with independent-particle optics (10 atoms, 196 k-points, 66 bands, k·p interpolation between the k-points): 45 s on 4 vCPUs (Intel Xeon).", "r²SCAN single point with independent-particle optics (10 atoms, 196 k-points, 1 k-point for the optics, 21 empty bands): 16 s on 4 vCPUs (Intel Xeon).", "Together these used 8.3 vCPU-minutes."]}}